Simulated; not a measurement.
{"formula": "CsK2NpO4", "space_group": "C2/m", "property": "magnetic ground state among collinear orders", "method": {"name": "r²SCAN", "program": "dft", "known_error": "On compounds of Ce, Yb and the actinides in our tests, it told rightly whether a magnet has a net moment or is an antiferromagnet in 29 of 41, and gave moments to 30 of 43 that have no magnetic order."}, "notes": ["The moments are spins alone, and a site's is that within a sphere whose radius is about 0.4 of its atom's shortest bond.", "A label such as O2 counts that element's sites, in the structure's order.", "The values with spin–orbit coupling rest on a further run, with no atom moved and the spins started along c. All the others leave it out. A small change in an actinide's spin doesn't show that the coupling matters little.", "A partly filled 5f shell has several states in r²SCAN, and a calculation can end in one that is up to 0.1 eV per atom above the lowest, with another gap and another ranking of the magnetic orders.", "The moments on neptunium are the spins alone, without the orbital moment, which opposes the spin and is usually as large or larger. The real moments on neptunium, and their order, may be quite different, or they may vanish.", "r²SCAN puts the filled 5f levels of neptunium too high and the empty ones too low, so the real gap may be much wider than r²SCAN's, as it was by 1.5 to 2 eV in our tests of three dioxides."], "caution": "Some of these results are doubtful; see the notes after them.", "values": {"magnetic_order": "ferromagnetic", "kind_of_order_is_decided_in_this_method": false, "net_moment_μB_per_formula_unit": 2.0, "magnetisation_T": 0.14, "site_moments_μB": {"Np": 1.72, "O2": -0.08}, "with_spin_orbit": {"sizes_of_spin_moments_μB": {"Np": 1.61}, "net_spin_moment_μB_per_formula_unit": 1.9}, "without_it_on_the_same_k_points": {"sizes_of_spin_moments_μB": {"Np": 1.72}, "net_spin_moment_μB_per_formula_unit": 2.0}, "list_of_orders": [{"order": "spins opposed in none of the Np–Np pairs at 3.60 Å, none at 6.44 Å and all at 7.32 Å", "energy_meV_per_magnetic_atom": -0.1}, {"order": "spins opposed in none of the Np–Np pairs at 3.60 Å, all at 6.44 Å and none at 7.32 Å", "energy_meV_per_magnetic_atom": -0.1}, {"order": "spins opposed in none of the Np–Np pairs at 3.60 Å, all at 6.44 Å and all at 7.32 Å", "energy_meV_per_magnetic_atom": -0.1}, {"order": "spins opposed in none of the Np–Np pairs at 3.60 Å, half at 6.44 Å and none at 7.32 Å", "energy_meV_per_magnetic_atom": -0.1}, {"order": "parallel spins", "energy_meV_per_magnetic_atom": 0}, {"order": "spins opposed in all of the Np–Np pairs at 3.60 Å, half at 6.44 Å and none at 7.32 Å", "energy_meV_per_magnetic_atom": 16.0}]}, "structure": {"cell": {"a": 12.374, "b": 3.598, "c": 7.315, "beta": 99.09}, "sites": [["Cs", "2a", 0, 0, 0], ["K", "4i", 0.2501, 0, 0.7062], ["Np", "2d", 0, 0.5, 0.5], ["O", "4i", 0.0952, 0, 0.4065], ["O", "4i", 0.4009, 0, 0.2597]], "relaxed_in": "r²SCAN", "starting_structure": "a calculated one from the Alexandria database"}, "ground_state": {"method": "r²SCAN", "program": "dft", "energy_above_hull_meV_per_atom": 30}, "notes_on_the_results": {"notes": ["By their coarse meshes of k-points, the list's energies can be several meV off.", "The magnetic order is undecided, since the lowest states are too close to rank with confidence. One of them has opposed spins and no net moment, and the values are for another.", "No state is clearly lower than this one, of those found from 11 collinear starts. The list's distances and energies, per Np, are from rougher runs with fewer k-points, on the structure relaxed from parallel spins. With the full k-points, and relaxed only where that promised a gain, the best other state lies 0.1 meV per Np lower. That is so slight that parallel spins are shown by convention. The gap depends on the order: in r²SCAN and on the same k-points, another state, with opposed spins and no net moment, has a gap that is 0.12 eV wider. The list leaves out further states, from −0.1 up."]}}